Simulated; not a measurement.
{"formula": "Y7Ga2Te2", "space_group": "Imm2", "property": "orbital make-up of the electronic states", "method": {"name": "r²SCAN, with Löwdin's projections of the states", "program": "our DFT code", "known_error": "In our tests on 61 crystals, our DFT code and VASP agreed within 0.05 eV on a centre and 1 point on a share nine times in ten, but another choice of orbitals often changes a share by 10 to 60% of itself, and typically moves a centre by 0.1 eV, or by 0.3 for an early metal's d and 0.7 for a metal's p."}, "notes": ["Our DFT code projects the states on free atoms' orbitals, made orthogonal by Löwdin's method, and our own script averages over energy, so counts and shares are approximate.", "A shell's centre is the mean energy of the middle 80% of its filled states, over all its element's atoms, and its marks are the means around their 10% and 90% points. Its count includes its share of the bonds, so a formally empty shell has one too.", "Energies are from the Fermi level, and states are counted down to −17 eV. A shell may have gaps between its marks, so its centre is a mean and needn't be a level. Weight in a distant band can pull a mark far out, and the centre too.", "Densities of states are of both spins, and are converged to about 5%, except beside narrow peaks and in dips. Those at the Fermi level are averaged over about 0.1 eV, so beside a steep edge they take in its tail.", "The rest of the states lies in shells that aren't named, such as most elements' outer s, or in no orbital, as between the atoms. Most metals' empty p shells aren't projected on, so their neighbours' counts and shares take in part of that weight.", "The d shell of Y is wide enough to take in part of the neighbours' states, so its weight in the filled states and at the Fermi level can be too high.", "These states are calculated without spin–orbit coupling, which would split Te 5p.", "The remaining notes are on the crystal's structure and ground state.", "r²SCAN can give a metal moments that are too large, or that the real one lacks, and can choose the wrong order."], "values": {"filled_shells": {"Y 4d": {"electrons_per_atom": 2.1, "centre_eV": -1.77, "lower_mark_eV": -5.7, "upper_mark_eV": -0.3}, "Ga 4s": {"electrons_per_atom": 1.2, "centre_eV": -6.29, "lower_mark_eV": -6.8, "upper_mark_eV": -4.7}, "Ga 4p": {"electrons_per_atom": 2.6, "centre_eV": -1.61, "lower_mark_eV": -3.0, "upper_mark_eV": -0.7}, "Te 5s": {"electrons_per_atom": 1.6, "centre_eV": -12.57, "lower_mark_eV": -12.8, "upper_mark_eV": -11.9}, "Te 5p": {"electrons_per_atom": 4.5, "centre_eV": -4.33, "lower_mark_eV": -5.2, "upper_mark_eV": -2.8}}, "states_at_the_fermi_level_per_eV_per_atom": 0.47, "mean_states_per_eV_per_atom_in_ranges_from_the_fermi_level": {"−1.5 to 0 eV": 0.73, "−0.3 to 0 eV": 0.51, "0 to 0.3 eV": 0.66, "0 to 1.5 eV": 0.81}, "shares_at_the_fermi_level_percent": {"Y 4d": 81, "Ga 4p": 8, "Te 5p": 2, "Ga 4s": 1, "the rest": 8}, "states_at_the_fermi_level_per_eV_per_atom_of_its_element": {"Y 4d": 0.6, "Ga 4s": 0.014, "Ga 4p": 0.2, "Te 5s": 0.005, "Te 5p": 0.046}}, "structure": {"cell": {"a": 4.27, "b": 15.118, "c": 9.541}, "sites": [["Y", "2a", 0, 0, 0], ["Y", "4d", 0, 0.131, 0.4027], ["Y", "4d", 0, 0.3181, 0.614], ["Y", "4d", 0, 0.3535, 0.2439], ["Ga", "4d", 0, 0.2333, 0.9182], ["Te", "2a", 0, 0, 0.6586], ["Te", "2b", 0, 0.5, 0.7634]], "relaxed_in": "r²SCAN", "starting_structure": "a calculated one from the Alexandria database"}, "ground_state": {"method": "r²SCAN", "program": "our DFT code", "energy_above_hull_meV_per_atom": 1, "magnetic_order": "antiferromagnetic"}, "notes_on_the_results": {"notes": ["Within 1.5 eV of the Fermi level the density of states, per eV and atom and averaged over about 0.1 eV, is highest (1.14) at +0.80 eV. It stays above half of that from +0.08 to +1.33 eV. Within 1.5 eV of the Fermi level it is lowest (0.43) at +1.45 eV."]}, "run_times": {"this_property": ["Our DFT code, r²SCAN single point with density of states (22 atoms, 96 k-points, 525-point k-mesh for the density of states, spin-polarised): 5.0 min on 16 vCPUs (AMD EPYC)."]}}